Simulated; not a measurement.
{"series": "on amorphous SiO₂ with 4.1 OH per nm²: first M(iPr-amd)₂ binds at O–H and loses iPr-amd as HiPr-amd; and in this step the grafted group loses iPr-amd as HiPr-amd to another O–H", "what_changes": "the central atom M", "about": "These values are gathered from the members' own records, and the series may have further members that aren't given here. A pair of members is compared in the methods that have both. The methods disagree on it if two put it in opposite orders, each by more than any stated margin, and it's otherwise too close to tell if one is within that margin. Signs are counted likewise. A percentage is null where the mean size is within the margin. Agreement between methods doesn't show that they're right.", "quantities": [{"quantity": "the barrier from the lowest earlier minimum on the surface to the saddle, in eV", "methods_and_checks": ["Plane-wave PAW DFT on slabs in the DFT code, with no zero-point terms. A learned potential proposed the structures, r²SCAN+rVV10 converged them, and any other method is a single point on those. This sort of step missed our check against measurements. Against 4 measured apparent activation energies, of silanes with silica's OH and of water with Al–CH₃, with zero-point terms added, r²SCAN+rVV10 was off by 0.27 eV on average (31% of their mean size), and too low in 2. On the same structures the error was 0.26 eV (30%) in HSE06-D3(BJ), 0.28 eV (33%) in rev-vdW-DF2, 0.48 eV (56%) in RPBE. Of 5 differences over 0.3 eV between those cases, r²SCAN+rVV10 had the right sign in 3, and was off by 0.45 eV (55%) on average. One reference was measured in supercritical CO₂, and one is our slope through two measured rates. No barrier of a metal precursor, or on a nitride, was checked. As a rough test of energies, one molecule's ligand exchanges in r²SCAN+rVV10 released this share of a whole cycle's measured heat, which includes the film's condensation: 72% for Al₂O₃. RPBE has no dispersion term, so can put a state that dispersion binds, as it does a large adsorbed molecule, far too high. The methods' agreement is therefore also counted without it."], "members": [{"member": "Co", "note": "Its own record lists a doubt. Its step draws two distant sites together, and its energies may be far lower at a closer pair. Its first exchange was kept to paired silanols, and so may be at another site than that exchange's own record has. It lies at whichever site of one amorphous patch its own search chose, so a difference from another member can be that of their sites.", "r²SCAN+rVV10": 0.2, "HSE06-D3(BJ)": 0.19, "rev-vdW-DF2": 0.27, "RPBE": 0.37, "ωB97M-V": 0.23}, {"member": "Fe", "note": "Its own record lists a doubt. Its step draws two distant sites together, and its energies may be far lower at a closer pair. Its first exchange was kept to paired silanols, and so may be at another site than that exchange's own record has. It lies at whichever site of one amorphous patch its own search chose, so a difference from another member can be that of their sites.", "r²SCAN+rVV10": 0.25, "HSE06-D3(BJ)": 0.15, "rev-vdW-DF2": 0.28, "RPBE": 0.27, "ωB97M-V": 0.19}, {"member": "Mn", "note": "Its first exchange was kept to paired silanols, and so may be at another site than that exchange's own record has. It lies at whichever site of one amorphous patch its own search chose, so a difference from another member can be that of their sites.", "r²SCAN+rVV10": 0.16, "HSE06-D3(BJ)": 0.16, "rev-vdW-DF2": 0.11, "RPBE": 0.1, "ωB97M-V": 0.26}, {"member": "Ni", "note": "Its own record lists a doubt. Its step draws two distant sites together, and its energies may be far lower at a closer pair. Its first exchange was kept to paired silanols, and so may be at another site than that exchange's own record has. Its largest rise ends at a product far above its lowest. It lies at whichever site of one amorphous patch its own search chose, so a difference from another member can be that of their sites.", "r²SCAN+rVV10": 0.2, "HSE06-D3(BJ)": 0.2, "rev-vdW-DF2": 0.51, "RPBE": 0.59, "ωB97M-V": 0.19}], "agreement": {"margin": 0.03, "all methods but RPBE": {"on_each_member's_sign": {"agree": 4, "disagree": 0}, "on_each_pair's_order": {"agree": 0, "disagree": 5, "too_close_to_tell": 1}}, "all methods": {"on_each_member's_sign": {"agree": 4, "disagree": 0}, "on_each_pair's_order": {"agree": 0, "disagree": 5, "too_close_to_tell": 1}}, "HSE06-D3(BJ) against r²SCAN+rVV10": {"on_each_member's_sign": {"agree": 4, "disagree": 0}, "on_each_pair's_order": {"agree": 1, "disagree": 2, "too_close_to_tell": 3}, "mean_difference": -0.0275, "mean_absolute_difference_as_percent_of_the_mean_size": 13.6, "mean_absolute_difference_in_changes_between_members_as_percent_of_their_mean_size": 114.8}, "rev-vdW-DF2 against r²SCAN+rVV10": {"on_each_member's_sign": {"agree": 4, "disagree": 0}, "on_each_pair's_order": {"agree": 3, "disagree": 1, "too_close_to_tell": 2}, "mean_difference": 0.09, "mean_absolute_difference_as_percent_of_the_mean_size": 56.8, "mean_absolute_difference_in_changes_between_members_as_percent_of_their_mean_size": 414.8}, "ωB97M-V against r²SCAN+rVV10": {"on_each_member's_sign": {"agree": 4, "disagree": 0}, "on_each_pair's_order": {"agree": 0, "disagree": 3, "too_close_to_tell": 3}, "mean_difference": 0.015, "mean_absolute_difference_as_percent_of_the_mean_size": 24.7, "mean_absolute_difference_in_changes_between_members_as_percent_of_their_mean_size": 192.6}, "RPBE against r²SCAN+rVV10": {"on_each_member's_sign": {"agree": 4, "disagree": 0}, "on_each_pair's_order": {"agree": 3, "disagree": 2, "too_close_to_tell": 1}, "mean_difference": 0.13, "mean_absolute_difference_as_percent_of_the_mean_size": 79.0, "mean_absolute_difference_in_changes_between_members_as_percent_of_their_mean_size": 555.6}}}, {"quantity": "the largest rise on the whole way from the reactants to the products, any desorption included, in eV", "methods_and_checks": ["Plane-wave PAW DFT on slabs in the DFT code, with no zero-point terms. A learned potential proposed the structures, r²SCAN+rVV10 converged them, and any other method is a single point on those. This sort of step missed our check against measurements. Against 4 measured apparent activation energies, of silanes with silica's OH and of water with Al–CH₃, with zero-point terms added, r²SCAN+rVV10 was off by 0.27 eV on average (31% of their mean size), and too low in 2. On the same structures the error was 0.26 eV (30%) in HSE06-D3(BJ), 0.28 eV (33%) in rev-vdW-DF2, 0.48 eV (56%) in RPBE. Of 5 differences over 0.3 eV between those cases, r²SCAN+rVV10 had the right sign in 3, and was off by 0.45 eV (55%) on average. One reference was measured in supercritical CO₂, and one is our slope through two measured rates. No barrier of a metal precursor, or on a nitride, was checked. As a rough test of energies, one molecule's ligand exchanges in r²SCAN+rVV10 released this share of a whole cycle's measured heat, which includes the film's condensation: 72% for Al₂O₃. RPBE has no dispersion term, so can put a state that dispersion binds, as it does a large adsorbed molecule, far too high. The methods' agreement is therefore also counted without it."], "members": [{"member": "Co", "note": "Its own record lists a doubt. Its step draws two distant sites together, and its energies may be far lower at a closer pair. Its first exchange was kept to paired silanols, and so may be at another site than that exchange's own record has. It lies at whichever site of one amorphous patch its own search chose, so a difference from another member can be that of their sites.", "r²SCAN+rVV10": 2.31, "HSE06-D3(BJ)": 2.41, "rev-vdW-DF2": 2.07, "RPBE": 0.82, "ωB97M-V": 2.36}, {"member": "Fe", "note": "Its own record lists a doubt. Its step draws two distant sites together, and its energies may be far lower at a closer pair. Its first exchange was kept to paired silanols, and so may be at another site than that exchange's own record has. It lies at whichever site of one amorphous patch its own search chose, so a difference from another member can be that of their sites.", "r²SCAN+rVV10": 2.35, "HSE06-D3(BJ)": 2.33, "rev-vdW-DF2": 2.12, "RPBE": 0.65, "ωB97M-V": 2.4}, {"member": "Mn", "note": "Its first exchange was kept to paired silanols, and so may be at another site than that exchange's own record has. It lies at whichever site of one amorphous patch its own search chose, so a difference from another member can be that of their sites.", "r²SCAN+rVV10": 1.84, "HSE06-D3(BJ)": 1.92, "rev-vdW-DF2": 1.67, "RPBE": 0.34, "ωB97M-V": 2.0}, {"member": "Ni", "note": "Its own record lists a doubt. Its step draws two distant sites together, and its energies may be far lower at a closer pair. Its first exchange was kept to paired silanols, and so may be at another site than that exchange's own record has. Its largest rise ends at a product far above its lowest. It lies at whichever site of one amorphous patch its own search chose, so a difference from another member can be that of their sites.", "r²SCAN+rVV10": 2.58, "HSE06-D3(BJ)": 2.72, "rev-vdW-DF2": 2.25, "RPBE": 0.95, "ωB97M-V": 2.67}], "agreement": {"margin": 0.03, "all methods but RPBE": {"on_each_member's_sign": {"agree": 4, "disagree": 0}, "on_each_pair's_order": {"agree": 5, "disagree": 1}}, "all methods": {"on_each_member's_sign": {"agree": 4, "disagree": 0}, "on_each_pair's_order": {"agree": 5, "disagree": 1}}, "HSE06-D3(BJ) against r²SCAN+rVV10": {"on_each_member's_sign": {"agree": 4, "disagree": 0}, "on_each_pair's_order": {"agree": 5, "disagree": 1}, "mean_difference": 0.075, "mean_absolute_difference_as_percent_of_the_mean_size": 3.7, "mean_absolute_difference_in_changes_between_members_as_percent_of_their_mean_size": 22.1}, "rev-vdW-DF2 against r²SCAN+rVV10": {"on_each_member's_sign": {"agree": 4, "disagree": 0}, "on_each_pair's_order": {"agree": 6, "disagree": 0}, "mean_difference": -0.243, "mean_absolute_difference_as_percent_of_the_mean_size": 10.7, "mean_absolute_difference_in_changes_between_members_as_percent_of_their_mean_size": 21.7}, "ωB97M-V against r²SCAN+rVV10": {"on_each_member's_sign": {"agree": 4, "disagree": 0}, "on_each_pair's_order": {"agree": 6, "disagree": 0}, "mean_difference": 0.0875, "mean_absolute_difference_as_percent_of_the_mean_size": 3.9, "mean_absolute_difference_in_changes_between_members_as_percent_of_their_mean_size": 16.4}, "RPBE against r²SCAN+rVV10": {"on_each_member's_sign": {"agree": 4, "disagree": 0}, "on_each_pair's_order": {"agree": 5, "disagree": 1}, "mean_difference": -1.58, "mean_absolute_difference_as_percent_of_the_mean_size": 69.6, "mean_absolute_difference_in_changes_between_members_as_percent_of_their_mean_size": 33.6}}}, {"quantity": "the reaction energy, in eV", "methods_and_checks": ["Plane-wave PAW DFT on slabs in the DFT code, with no zero-point terms. A learned potential proposed the structures, r²SCAN+rVV10 converged them, and any other method is a single point on those. This sort of step missed our check against measurements. Against 4 measured apparent activation energies, of silanes with silica's OH and of water with Al–CH₃, with zero-point terms added, r²SCAN+rVV10 was off by 0.27 eV on average (31% of their mean size), and too low in 2. On the same structures the error was 0.26 eV (30%) in HSE06-D3(BJ), 0.28 eV (33%) in rev-vdW-DF2, 0.48 eV (56%) in RPBE. Of 5 differences over 0.3 eV between those cases, r²SCAN+rVV10 had the right sign in 3, and was off by 0.45 eV (55%) on average. One reference was measured in supercritical CO₂, and one is our slope through two measured rates. No barrier of a metal precursor, or on a nitride, was checked. As a rough test of energies, one molecule's ligand exchanges in r²SCAN+rVV10 released this share of a whole cycle's measured heat, which includes the film's condensation: 72% for Al₂O₃. RPBE has no dispersion term, so can put a state that dispersion binds, as it does a large adsorbed molecule, far too high. The methods' agreement is therefore also counted without it."], "members": [{"member": "Co", "note": "Its own record lists a doubt. Its step draws two distant sites together, and its energies may be far lower at a closer pair. In RPBE another of its products lies lower. Its first exchange was kept to paired silanols, and so may be at another site than that exchange's own record has. It lies at whichever site of one amorphous patch its own search chose, so a difference from another member can be that of their sites.", "r²SCAN+rVV10": 1.45, "HSE06-D3(BJ)": 1.49, "rev-vdW-DF2": 1.48, "RPBE": 0.64, "ωB97M-V": 1.35}, {"member": "Fe", "note": "Its own record lists a doubt. Its step draws two distant sites together, and its energies may be far lower at a closer pair. In RPBE another of its products lies lower. Its first exchange was kept to paired silanols, and so may be at another site than that exchange's own record has. It lies at whichever site of one amorphous patch its own search chose, so a difference from another member can be that of their sites.", "r²SCAN+rVV10": 1.22, "HSE06-D3(BJ)": 1.32, "rev-vdW-DF2": 1.24, "RPBE": 0.36, "ωB97M-V": 1.16}, {"member": "Mn", "note": "Its first exchange was kept to paired silanols, and so may be at another site than that exchange's own record has. It lies at whichever site of one amorphous patch its own search chose, so a difference from another member can be that of their sites.", "r²SCAN+rVV10": 0.98, "HSE06-D3(BJ)": 1.05, "rev-vdW-DF2": 0.91, "RPBE": -0.19, "ωB97M-V": 1.05}, {"member": "Ni", "note": "Its own record lists a doubt. Its step draws two distant sites together, and its energies may be far lower at a closer pair. Its first exchange was kept to paired silanols, and so may be at another site than that exchange's own record has. Its largest rise ends at a product far above its lowest. It lies at whichever site of one amorphous patch its own search chose, so a difference from another member can be that of their sites.", "r²SCAN+rVV10": 1.53, "HSE06-D3(BJ)": 1.56, "rev-vdW-DF2": 1.73, "RPBE": 0.61, "ωB97M-V": 1.43}], "agreement": {"margin": 0.03, "all methods but RPBE": {"on_each_member's_sign": {"agree": 4, "disagree": 0}, "on_each_pair's_order": {"agree": 6, "disagree": 0}}, "all methods": {"on_each_member's_sign": {"agree": 3, "disagree": 1}, "on_each_pair's_order": {"agree": 5, "disagree": 0, "too_close_to_tell": 1}}, "HSE06-D3(BJ) against r²SCAN+rVV10": {"on_each_member's_sign": {"agree": 4, "disagree": 0}, "on_each_pair's_order": {"agree": 6, "disagree": 0}, "mean_difference": 0.06, "mean_absolute_difference_as_percent_of_the_mean_size": 4.6, "mean_absolute_difference_in_changes_between_members_as_percent_of_their_mean_size": 12.8}, "rev-vdW-DF2 against r²SCAN+rVV10": {"on_each_member's_sign": {"agree": 4, "disagree": 0}, "on_each_pair's_order": {"agree": 6, "disagree": 0}, "mean_difference": 0.045, "mean_absolute_difference_as_percent_of_the_mean_size": 6.2, "mean_absolute_difference_in_changes_between_members_as_percent_of_their_mean_size": 43.6}, "ωB97M-V against r²SCAN+rVV10": {"on_each_member's_sign": {"agree": 4, "disagree": 0}, "on_each_pair's_order": {"agree": 6, "disagree": 0}, "mean_difference": -0.0475, "mean_absolute_difference_as_percent_of_the_mean_size": 6.4, "mean_absolute_difference_in_changes_between_members_as_percent_of_their_mean_size": 29.3}, "RPBE against r²SCAN+rVV10": {"on_each_member's_sign": {"agree": 3, "disagree": 1}, "on_each_pair's_order": {"agree": 5, "disagree": 0, "too_close_to_tell": 1}, "mean_difference": -0.94, "mean_absolute_difference_as_percent_of_the_mean_size": 72.6, "mean_absolute_difference_in_changes_between_members_as_percent_of_their_mean_size": 60.6}}}]}